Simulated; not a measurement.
{"stack_from_the_bottom_up": "V(110) | Ru(0001)", "subject": "The electrical resistance and the adhesion of a clean, sharp join of two conductors, as at the floor of a via in a chip's wiring.", "series": ["Sharp joins with V(110) (what changes is the other conductor, and with it the match of the lattices)", "Sharp joins with Ru(0001) (what changes is the other conductor, and with it the match of the lattices)"], "method": {"structure": "Plane-wave PAW r²SCAN in our DFT code, at 0 K, with a smooth cutoff centred on 450 eV and no spin–orbit coupling. The slab has 100 atoms and 63 Å², with vacuum beyond it and a dipole correction. Its crystals share one plane lattice, at which each bulk was relaxed along the normal. Each lead's outer planes keep that bulk's spacing, and the upper ones move as one block. The rest was relaxed with 14 k-points in the plane and 0.2 eV of Gaussian smearing, with spin. The candidate forms were ranked without spin, and only the lowest few were tried with it.", "search": "The learned potentials PET-MAD-XS and PET-MAD proposed forms, in 360 relaxations and short anneals. Those varied each crystal's translation and twin, and the number of each lead's atoms at its face (by whole formula units), which come from or go to its bulk. 2 of 2 independent searches ended within 0.01 J/m² of PET-MAD's lowest. r²SCAN relaxed 3 forms, and the lowest that kept both leads' crystals whole is given. The faces, their terminations and orientation, and the repeat were chosen, and not searched. The interfaces were kept sharp, so mixing and reaction weren't tried.", "resistance": "Landauer transmission at zero bias between two semi-infinite perfect crystals, from plane-wave PAW DFT in our DFT code, in r²SCAN, PBEsol and LAK (the meta-GGA of Lebeda, Aschebrock and Kümmel), all on one structure. The junction's potential comes from a slab of 210 atoms, with about 15 Å or more of each crystal, k-points that span 38 Å or more, a Gaussian smearing of 0.1 eV and no search for lower electronic states. Each crystal's potential comes from a bulk run of its own. The plane waves fade out smoothly around 450 eV in r²SCAN, 360 eV in PBEsol and 570 eV in LAK. The conductance per area, G, is averaged over the electrons' energies at 300 K, with the atoms at rest, and is summed over 74 inequivalent k-points in r²SCAN, on a fixed mesh of 18×8. With G₁ and G₂ the perfect crystals' ballistic conductances, the specific resistance is 1/G − (1/G₁ + 1/G₂)/2, a formula that takes the arriving electrons' directions to be randomised. 1 fΩ m² is 10⁻¹⁵ Ω m².", "adhesion": "The work of adhesion parts two materials. A bare lead is left with a perfect, pure face, for which any atoms come from or go to its bulk. Each half keeps the stack's plane lattice, and was shaken and relaxed by r²SCAN, with no search for reconstructions. The energies are single points with 28 k-points and 0.15 eV of smearing, extrapolated to none, each with a search for lower electronic states, which tries other magnetic orders in r²SCAN only. PBEsol and RPBE use r²SCAN's structures, scaled evenly to their own mean volume of the two leads."}, "checks_and_errors": {"resistance": "This method missed its lab check. On sharp joins of 27 pairs of elemental metals, the main method differed from the resistances measured in cold, mostly sputtered multilayers by a factor of 1.8 on average, with 16 too high, and several off by over threefold. A magnet counted by a quarter of the sum of its two spins' resistances. Without the 4 pairs that mix most in those samples the mean factor was 1.6. Where two pairs' measurements differ by over 75%, it ordered them rightly 83% of the time. Through a layer of h-BN it was many orders of magnitude under the one measurement, whose transferred sheet may not have been in clean contact. We found no usable measurement for a conducting liner, a residue or a compound's join. As a second code, SIESTA with TBtrans repeated 88 of our smaller junctions in PBEsol, on the same structures and by the same formula. Of those, 53 had a liner or residue, and 81 were drawn at random. It gave no result on 2 more. It hadn't finished 2 more. Our DFT code's whole resistance differed from SIESTA's by a median 1.9%, and by at most 17%.", "adhesion": "Works of adhesion missed our lab check, on 12 similar pairs, nearly all with Cu. Clean cells at 0 K differed from the measurements, most of which were made hot, by 99% of their size on average (10 too high).", "our_tests_of_these_stacks": "In 12 stacks, longer leads with refined k-points moved the resistance by under 4%, but by 9% through graphene. In eight, denser k-points moved the work by under 1%. Relaxing 4 Å more of each lead moved the work by up to 3%, and the resistance by up to 4% in six joins and by 5, 9 and 21% through three crystalline films. In 12 joins drawn at random, a search of twice the effort from another seed found a form over 0.01 J/m² lower once, by 0.02 J/m². Another orientation can change both values far more.", "limits": "A real join is often rough, mixed or contaminated. A small repeat has no widely spaced misfit dislocations, and fixes the crystals' orientation and strain."}, "layers_in_r²SCAN": {"lower V": {"crystal": "bcc", "surface_cells": 10, "principal_strains_in_the_plane_percent": [2.5, -2.1], "strain_along_the_normal_percent": 0.0}, "upper Ru": {"crystal": "hcp", "surface_cells": 10, "principal_strains_in_the_plane_percent": [2.2, -2.4], "strain_along_the_normal_percent": 0.1, "least_angle_between_its_closest_rows_and_those_of_the_crystal_below_deg": 0}, "atoms_added_to_the_lower_and_the_upper_lead's_perfect_face": [0, 0]}, "resistance": {"by_method": {"r²SCAN": {"specific_resistance_fOhm_m2": 0.574, "conductance_per_fOhm_m2": 0.8988, "perfect_crystal's_ballistic_conductance_per_fOhm_m2": {"lower V": 2.06, "upper Ru": 1.68}, "percent_of_channels_reflected": {"lower V": 56.5, "upper Ru": 46.6}, "percent_that_must_reflect_for_want_of_a_channel_at_the_same_wavevector_of_this_cell": {"lower V": 21.0, "upper Ru": 3.0}, "change_in_the_resistance_on_every_other_k_point_percent": -2.4}, "PBEsol": {"specific_resistance_fOhm_m2": 0.561, "conductance_per_fOhm_m2": 0.9132, "perfect_crystal's_ballistic_conductance_per_fOhm_m2": {"lower V": 2.12, "upper Ru": 1.68}, "percent_of_channels_reflected": {"lower V": 56.9, "upper Ru": 45.5}, "percent_that_must_reflect_for_want_of_a_channel_at_the_same_wavevector_of_this_cell": {"lower V": 23.0, "upper Ru": 3.0}, "change_in_the_resistance_on_every_other_k_point_percent": -2.1}, "LAK": {"specific_resistance_fOhm_m2": 0.589, "conductance_per_fOhm_m2": 0.881, "perfect_crystal's_ballistic_conductance_per_fOhm_m2": {"lower V": 2.0, "upper Ru": 1.69}, "percent_of_channels_reflected": {"lower V": 55.9, "upper Ru": 48.0}, "percent_that_must_reflect_for_want_of_a_channel_at_the_same_wavevector_of_this_cell": {"lower V": 18.0, "upper Ru": 3.0}, "change_in_the_resistance_on_every_other_k_point_percent": -1.9}}, "range_across_methods_as_percent_of_their_mean": 5.0, "what_it_adds_to_a_via_of_10_by_10_nm_in_r²SCAN_ohm": 5.74, "specific_resistance_if_the_join_scattered_every_electron_at_random_from_r²SCAN's_leads_fOhm_m2": 0.539, "spin": "These resistances are without spin. "}, "adhesion": {"lower V | upper Ru": {"work_of_adhesion_J_m2": {"r²SCAN": 5.58, "PBEsol": 5.96, "RPBE": 4.95}, "work_functions_of_the_parted_faces_in_r²SCAN_eV": {"lower half": 4.76, "upper half": 4.98}}}, "other_low_forms": [{"r²SCAN_energy_over_the_given_form_J_m2": 0.002, "r²SCAN_specific_resistance_fOhm_m2": 0.574}], "with_copper_for_comparison": {"V(110) | Cu(111)": {"specific_resistance_fOhm_m2": {"r²SCAN": 0.926, "PBEsol": 0.848, "LAK": 1.03}, "work_of_adhesion_J_m2": {"r²SCAN": 3.39, "PBEsol": 3.68, "RPBE": 2.75}, "notes": ["These resistances are without spin. "]}, "Cu(111) | Ru(0001)": {"specific_resistance_fOhm_m2": {"r²SCAN": 1.05, "PBEsol": 1.06, "LAK": 1.04}, "work_of_adhesion_J_m2": {"r²SCAN": 3.33, "PBEsol": 3.56, "RPBE": 2.57}}}, "bonds_and_charges_in_r²SCAN": {"lower V | upper Ru": {"spacing_of_the_two_first_layers_A": 2.12, "their_ranges_of_heights_A": [0.05, 0.07], "pairs_of_the_two_materials": {"V-Ru": {"shortest_A": 2.45, "within_3.48_A": {"per_nm2": 60.2, "mean_A": 2.8}}}, "atoms_at_the_interface": {"lower V": {"V": {"atoms": 10, "mean_bader_charge_e": 0.34, "mean_hirshfeld_moment_muB": 0.0}}, "upper Ru": {"Ru": {"atoms": 10, "mean_bader_charge_e": -0.39, "mean_hirshfeld_moment_muB": 0.0}}}}, "the leads' deeper relaxed planes": {"lower V": {"V": {"atoms": 20, "mean_bader_charge_e": 0.03, "mean_hirshfeld_moment_muB": 0.0}}, "upper Ru": {"Ru": {"atoms": 20, "mean_bader_charge_e": 0.0, "mean_hirshfeld_moment_muB": 0.0}}}, "net_bader_charge_e_per_nm2": {"lower V": 6.1, "upper Ru": -6.1}}, "notes": ["r²SCAN found moments of up to 1.8 μB in the stack and 1.9 μB in the lower half, counting the slab's far faces.", "RPBE found moments of up to 0.7 μB in the stack and 0.9 μB in the lower half, counting the slab's far faces."], "structure": {"about": "The relaxed slab. Its first 20 atoms and its next 20 are perfect crystal, which the lower and the upper lead continue.", "cell_A": [[5.287, 0.0, 0.0], [1.1065, 11.9426, 0.0], [0.0, 0.0, 33.0]], "atoms_A": [["V", 3.615, 4.777, 8.609], ["V", 2.779, 7.166, 8.609], ["V", 1.943, 9.554, 8.609], ["V", 0.0, 0.0, 8.609], ["V", 4.451, 2.389, 8.609], ["V", 0.971, 4.777, 8.609], ["V", 5.422, 7.166, 8.609], ["V", 4.586, 9.554, 8.609], ["V", 2.644, 0.0, 8.609], ["V", 1.807, 2.389, 8.609], ["V", 4.519, 5.971, 6.5], ["V", 3.682, 8.36, 6.5], ["V", 2.846, 10.748, 6.5], ["V", 0.904, 1.194, 6.5], ["V", 5.355, 3.583, 6.5], ["V", 1.875, 5.971, 6.5], ["V", 1.039, 8.36, 6.5], ["V", 5.49, 10.748, 6.5], ["V", 3.547, 1.194, 6.5], ["V", 2.711, 3.583, 6.5], ["Ru", 1.075, 10.492, 23.491], ["Ru", 3.719, 10.492, 23.491], ["Ru", 1.247, 0.938, 23.491], ["Ru", 3.891, 0.938, 23.491], ["Ru", 2.526, 3.326, 23.491], ["Ru", 5.17, 3.326, 23.491], ["Ru", 3.805, 5.715, 23.491], ["Ru", 1.161, 5.715, 23.491], ["Ru", 5.083, 8.103, 23.491], ["Ru", 2.44, 8.103, 23.491], ["Ru", 5.048, 9.68, 25.624], ["Ru", 2.405, 9.68, 25.624], ["Ru", 5.22, 0.126, 25.624], ["Ru", 2.577, 0.126, 25.624], ["Ru", 1.212, 2.514, 25.624], ["Ru", 3.856, 2.514, 25.624], ["Ru", 2.491, 4.903, 25.624], ["Ru", 5.134, 4.903, 25.624], ["Ru", 3.769, 7.291, 25.624], ["Ru", 1.126, 7.291, 25.624], ["V", 0.818, 1.237, 14.968], ["V", 5.201, 3.593, 14.936], ["V", 4.469, 5.961, 14.985], ["V", 3.826, 8.391, 14.936], ["V", 2.927, 10.784, 14.975], ["V", 3.461, 1.238, 14.967], ["V", 2.557, 3.593, 14.935], ["V", 1.825, 5.961, 14.985], ["V", 1.183, 8.392, 14.937], ["V", 5.57, 10.785, 14.976], ["V", 1.761, 2.399, 12.86], ["V", 0.922, 4.78, 12.835], ["V", 5.455, 7.165, 12.847], ["V", 4.635, 9.556, 12.868], ["V", 2.652, 0.007, 12.888], ["V", 4.403, 2.399, 12.859], ["V", 3.566, 4.779, 12.839], ["V", 2.811, 7.167, 12.85], ["V", 1.992, 9.557, 12.869], ["V", 0.009, 0.006, 12.889], ["V", 2.675, 3.579, 10.73], ["V", 1.872, 5.98, 10.733], ["V", 1.076, 8.365, 10.731], ["V", 5.514, 10.748, 10.744], ["V", 3.53, 1.189, 10.742], ["V", 5.317, 3.579, 10.729], ["V", 4.511, 5.973, 10.733], ["V", 3.717, 8.365, 10.732], ["V", 2.87, 10.749, 10.742], ["V", 0.886, 1.189, 10.743], ["Ru", 4.94, 9.637, 17.051], ["Ru", 2.297, 9.637, 17.051], ["Ru", 5.217, 0.116, 17.048], ["Ru", 2.573, 0.116, 17.049], ["Ru", 1.29, 2.52, 17.072], ["Ru", 3.934, 2.52, 17.072], ["Ru", 2.582, 4.884, 17.115], ["Ru", 5.225, 4.884, 17.115], ["Ru", 3.657, 7.292, 17.12], ["Ru", 1.013, 7.293, 17.12], ["Ru", 1.046, 10.485, 19.217], ["Ru", 3.689, 10.485, 19.217], ["Ru", 1.258, 0.925, 19.213], ["Ru", 3.902, 0.925, 19.213], ["Ru", 2.564, 3.309, 19.24], ["Ru", 5.208, 3.309, 19.241], ["Ru", 3.837, 5.692, 19.271], ["Ru", 1.193, 5.693, 19.271], ["Ru", 5.048, 8.1, 19.246], ["Ru", 2.405, 8.1, 19.246], ["Ru", 5.033, 9.683, 21.355], ["Ru", 2.39, 9.683, 21.355], ["Ru", 5.218, 0.121, 21.355], ["Ru", 2.575, 0.121, 21.355], ["Ru", 1.227, 2.502, 21.365], ["Ru", 3.871, 2.502, 21.365], ["Ru", 2.507, 4.89, 21.37], ["Ru", 5.151, 4.89, 21.37], ["Ru", 3.759, 7.293, 21.368], ["Ru", 1.116, 7.293, 21.368]]}, "run_times": ["r²SCAN relaxation of a bulk crystal, in our DFT code, 2 runs (1 to 2 atoms): 5 to 7 s each on 8 vCPUs (AMD EPYC).", "r²SCAN relaxation of the bulk crystals on their common plane lattice, in our DFT code (2 atoms): 36 s on 16 vCPUs (AMD EPYC).", "search for the stack's forms with the learned potentials PET-MAD-XS and PET-MAD, 2 runs (100 atoms): 400 to 451 s each on 16 vCPUs (AMD EPYC).", "r²SCAN relaxation of the stack, in our DFT code, 3 runs (100 atoms): 845 to 1,406 s each on 16 vCPUs (Intel Xeon).", "r²SCAN single point, in our DFT code, 5 runs (50 to 100 atoms): 2,826 to 26,077 s each on 16 vCPUs (Intel Xeon).", "r²SCAN relaxation of the stack, in our DFT code, 3 runs (100 atoms): 36 to 106 s each on one H100.", "r²SCAN single point, in our DFT code, 3 runs (100 atoms): 199 to 270 s each on one H100.", "r²SCAN relaxation of one of the parted halves, in our DFT code, 3 runs (50 atoms): 249 to 478 s each on 16 vCPUs (Intel Xeon).", "PBEsol relaxation of a bulk crystal, in our DFT code, 2 runs (1 to 2 atoms): 4 to 10 s each on 8 vCPUs (AMD EPYC).", "PBEsol single point, in our DFT code, 2 runs (50 atoms): 430 to 1,501 s each on 16 vCPUs (Intel Xeon).", "RPBE relaxation of a bulk crystal, in our DFT code, 2 runs (1 to 2 atoms): 4 to 7 s each on 8 vCPUs (AMD EPYC).", "RPBE single point, in our DFT code, 2 runs (50 atoms): 455 to 967 s each on 16 vCPUs (AMD EPYC, Intel Xeon).", "PBEsol single point, in our DFT code (100 atoms): 642 s on 32 vCPUs (AMD EPYC).", "RPBE single point, in our DFT code (100 atoms): 851 s on 32 vCPUs (AMD EPYC).", "r²SCAN transmission in our DFT code, 3 runs (210 atoms): 113 to 453 s each on one H100.", "PBEsol transmission in our DFT code (210 atoms): 123 s on one H100.", "LAK transmission in our DFT code (210 atoms): 156 s on one H100."]}